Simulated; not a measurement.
{"formula": "KYW2O8", "space_group": "C2/c", "property": "infrared spectrum", "method": {"name": "r²SCAN, from the harmonic vibrations at Γ and the Born charges", "program": "dft", "known_error": "In our tests of r²SCAN on 200 measured infrared and Raman lines of 41 crystals, half of the frequencies were within 1.6% and nine in ten within 7%, soft ones worst, but no intensity was compared with a measurement."}, "notes": ["By symmetry, the optical modes are 17Ag + 19Bg, seen in Raman spectra alone; and 16Au + 17Bu, seen in infrared spectra alone.", "Only a few kinds of bond are examined in naming a mode's motion, so it may also stretch others.", "The lines are at their harmonic, transverse frequencies. Stability away from Γ wasn't calculated. Intensities are areas, averaged over directions and for a mole of the formula as it's written. A relative one has the largest as 100, and is null where symmetry forbids the line. Brackets give the direction of the field that is absorbed. Only the main shares of the kinetic energy are given.", "The values leave out spin–orbit coupling.", "The remaining notes are on the crystal's structure and ground state.", "In a wide-gap oxide of Ti, V, Nb, Ta, Mo or W, the gap in r²SCAN is typically 0 to 15% below the measured edge of absorption, by our tests."], "caution": "The crystal's structure or ground state is in some doubt; see the notes after the results.", "structure": {"cell": {"a": 10.662, "b": 10.365, "c": 7.551, "beta": 130.82}, "sites": [["K", "4e", 0, 0.2009, 0.25], ["Y", "4e", 0, 0.7722, 0.25], ["W", "8f", 0.1966, 0.5007, 0.736], ["O", "8f", 0.0236, 0.3919, 0.9707], ["O", "8f", 0.126, 0.0812, 0.6881], ["O", "8f", 0.1912, 0.4245, 0.4435], ["O", "8f", 0.2253, 0.1573, 0.126]], "relaxed_in": "r²SCAN", "starting_structure": "a calculated one from the Materials Project"}, "values": {"infrared_active_lines": 33, "strongest_line_cm-1": 603, "its_intensity_km_per_mol": 1892, "total_intensity_km_per_mol": 11386, "highest_polar_longitudinal_frequency_cm-1": 945, "lines": [{"frequency_cm-1": 80, "symmetry": "Bg", "relative_intensity": null, "raman_active": true, "kinetic_energy": "W 60%, Y 21%"}, {"frequency_cm-1": 86, "symmetry": "Ag", "relative_intensity": null, "raman_active": true, "kinetic_energy": "W 80%", "motion": "turns W₂O₈ groups"}, {"frequency_cm-1": 101, "symmetry": "Bg", "relative_intensity": null, "raman_active": true, "kinetic_energy": "K 83%"}, {"frequency_cm-1": 107, "symmetry": "Bu (⊥ b)", "relative_intensity": 0, "raman_active": false, "kinetic_energy": "K 54%, W 29%"}, {"frequency_cm-1": 108, "symmetry": "Bg", "relative_intensity": null, "raman_active": true, "kinetic_energy": "W 45%, Y 26%, K 20%"}, {"frequency_cm-1": 109, "symmetry": "Au (∥ b)", "relative_intensity": 0, "raman_active": false, "kinetic_energy": "W 57%, K 26%", "motion": "shifts W₂O₈ groups"}, {"frequency_cm-1": 109, "symmetry": "Bu (⊥ b)", "relative_intensity": 3, "raman_active": false, "kinetic_energy": "K 36%, W 36%, Y 15%"}, {"frequency_cm-1": 117, "symmetry": "Ag", "relative_intensity": null, "raman_active": true, "kinetic_energy": "K 69%, W 21%"}, {"frequency_cm-1": 119, "symmetry": "Au (∥ b)", "relative_intensity": 0, "raman_active": false, "kinetic_energy": "W 50%, K 31%", "motion": "shifts W₂O₈ groups"}, {"frequency_cm-1": 121, "symmetry": "Bu (⊥ b)", "relative_intensity": 0, "raman_active": false, "kinetic_energy": "K 76%, Y 19%"}, {"frequency_cm-1": 131, "symmetry": "Ag", "relative_intensity": null, "raman_active": true, "kinetic_energy": "W 60%, K 18%"}, {"frequency_cm-1": 146, "symmetry": "Bg", "relative_intensity": null, "raman_active": true, "kinetic_energy": "K 65%, W 18%"}, {"frequency_cm-1": 151, "symmetry": "Au (∥ b)", "relative_intensity": 6, "raman_active": false, "kinetic_energy": "W 44%, K 35%, O 16%"}, {"frequency_cm-1": 152, "symmetry": "Bu (⊥ b)", "relative_intensity": 13, "raman_active": false, "kinetic_energy": "Y 44%, O 32%"}, {"frequency_cm-1": 152, "symmetry": "Bg", "relative_intensity": null, "raman_active": true, "kinetic_energy": "Y 52%, O 18%, W 17%"}, {"frequency_cm-1": 157, "symmetry": "Bu (⊥ b)", "relative_intensity": 8, "raman_active": false, "kinetic_energy": "O 67%, Y 21%", "motion": "bends W₂O₈ groups"}, {"frequency_cm-1": 162, "symmetry": "Ag", "relative_intensity": null, "raman_active": true, "kinetic_energy": "W 45%, Y 30%, O 22%"}, {"frequency_cm-1": 177, "symmetry": "Au (∥ b)", "relative_intensity": 1, "raman_active": false, "kinetic_energy": "O 95%", "motion": "bends W₂O₈ groups"}, {"frequency_cm-1": 178, "symmetry": "Ag", "relative_intensity": null, "raman_active": true, "kinetic_energy": "O 81%", "motion": "turns W₂O₈ groups"}, {"frequency_cm-1": 179, "symmetry": "Bg", "relative_intensity": null, "raman_active": true, "kinetic_energy": "W 38%, Y 36%, O 26%", "motion": "stretches Y–O"}, {"frequency_cm-1": 200, "symmetry": "Bg", "relative_intensity": null, "raman_active": true, "kinetic_energy": "O 80%", "motion": "bends W₂O₈ groups"}, {"frequency_cm-1": 213, "symmetry": "Bu (⊥ b)", "relative_intensity": 3, "raman_active": false, "kinetic_energy": "Y 55%, W 29%"}, {"frequency_cm-1": 217, "symmetry": "Au (∥ b)", "relative_intensity": 17, "raman_active": false, "kinetic_energy": "O 45%, Y 40%", "motion": "stretches Y–O"}, {"frequency_cm-1": 223, "symmetry": "Ag", "relative_intensity": null, "raman_active": true, "kinetic_energy": "O 53%, Y 27%, W 16%"}, {"frequency_cm-1": 223, "symmetry": "Bg", "relative_intensity": null, "raman_active": true, "kinetic_energy": "O 54%, W 35%", "motion": "bends W₂O₈ groups"}, {"frequency_cm-1": 233, "symmetry": "Au (∥ b)", "relative_intensity": 6, "raman_active": false, "kinetic_energy": "O 67%, Y 23%", "motion": "bends W₂O₈ groups"}, {"frequency_cm-1": 235, "symmetry": "Ag", "relative_intensity": null, "raman_active": true, "kinetic_energy": "O 69%, W 27%", "motion": "bends W₂O₈ groups"}, {"frequency_cm-1": 262, "symmetry": "Bg", "relative_intensity": null, "raman_active": true, "kinetic_energy": "O 79%"}, {"frequency_cm-1": 264, "symmetry": "Bu (⊥ b)", "relative_intensity": 41, "raman_active": false, "kinetic_energy": "O 88%", "motion": "bends W₂O₈ groups"}, {"frequency_cm-1": 278, "symmetry": "Ag", "relative_intensity": null, "raman_active": true, "kinetic_energy": "O 97%", "motion": "bends W₂O₈ groups"}, {"frequency_cm-1": 282, "symmetry": "Au (∥ b)", "relative_intensity": 4, "raman_active": false, "kinetic_energy": "O 92%", "motion": "bends W₂O₈ groups"}, {"frequency_cm-1": 285, "symmetry": "Bg", "relative_intensity": null, "raman_active": true, "kinetic_energy": "O 69%, W 16%", "motion": "bends W₂O₈ groups"}, {"frequency_cm-1": 295, "symmetry": "Bu (⊥ b)", "relative_intensity": 0, "raman_active": false, "kinetic_energy": "O 99%", "motion": "bends W₂O₈ groups"}, {"frequency_cm-1": 301, "symmetry": "Bg", "relative_intensity": null, "raman_active": true, "kinetic_energy": "O 80%"}, {"frequency_cm-1": 304, "symmetry": "Bu (⊥ b)", "relative_intensity": 5, "raman_active": false, "kinetic_energy": "O 95%", "motion": "bends W₂O₈ groups"}, {"frequency_cm-1": 316, "symmetry": "Ag", "relative_intensity": null, "raman_active": true, "kinetic_energy": "O 88%", "motion": "bends W₂O₈ groups"}, {"frequency_cm-1": 324, "symmetry": "Au (∥ b)", "relative_intensity": 2, "raman_active": false, "kinetic_energy": "O 94%", "motion": "bends W₂O₈ groups"}, {"frequency_cm-1": 342, "symmetry": "Ag", "relative_intensity": null, "raman_active": true, "kinetic_energy": "O 94%", "motion": "bends W₂O₈ groups"}, {"frequency_cm-1": 347, "symmetry": "Bu (⊥ b)", "relative_intensity": 10, "raman_active": false, "kinetic_energy": "O 86%", "motion": "bends W₂O₈ groups"}, {"frequency_cm-1": 351, "symmetry": "Bg", "relative_intensity": null, "raman_active": true, "kinetic_energy": "O 93%", "motion": "bends W₂O₈ groups"}, {"frequency_cm-1": 368, "symmetry": "Au (∥ b)", "relative_intensity": 2, "raman_active": false, "kinetic_energy": "O 93%", "motion": "bends W₂O₈ groups"}, {"frequency_cm-1": 374, "symmetry": "Bu (⊥ b)", "relative_intensity": 43, "raman_active": false, "kinetic_energy": "O 85%", "motion": "bends W₂O₈ groups"}, {"frequency_cm-1": 375, "symmetry": "Bg", "relative_intensity": null, "raman_active": true, "kinetic_energy": "O 94%", "motion": "bends W₂O₈ groups"}, {"frequency_cm-1": 396, "symmetry": "Au (∥ b)", "relative_intensity": 0, "raman_active": false, "kinetic_energy": "O 92%", "motion": "bends W₂O₈ groups"}, {"frequency_cm-1": 406, "symmetry": "Ag", "relative_intensity": null, "raman_active": true, "kinetic_energy": "O 85%", "motion": "bends W₂O₈ groups"}, {"frequency_cm-1": 414, "symmetry": "Bg", "relative_intensity": null, "raman_active": true, "kinetic_energy": "O 94%", "motion": "bends W₂O₈ groups"}, {"frequency_cm-1": 417, "symmetry": "Bu (⊥ b)", "relative_intensity": 18, "raman_active": false, "kinetic_energy": "O 97%", "motion": "stretches W–O"}, {"frequency_cm-1": 430, "symmetry": "Bu (⊥ b)", "relative_intensity": 1, "raman_active": false, "kinetic_energy": "O 97%", "motion": "bends W₂O₈ groups"}, {"frequency_cm-1": 434, "symmetry": "Au (∥ b)", "relative_intensity": 0, "raman_active": false, "kinetic_energy": "O 98%", "motion": "bends W₂O₈ groups"}, {"frequency_cm-1": 444, "symmetry": "Ag", "relative_intensity": null, "raman_active": true, "kinetic_energy": "O 99%", "motion": "bends W₂O₈ groups"}, {"frequency_cm-1": 455, "symmetry": "Au (∥ b)", "relative_intensity": 31, "raman_active": false, "kinetic_energy": "O 87%", "motion": "stretches W–O"}, {"frequency_cm-1": 524, "symmetry": "Bg", "relative_intensity": null, "raman_active": true, "kinetic_energy": "O 100%", "motion": "stretches W–O antisymmetrically"}, {"frequency_cm-1": 528, "symmetry": "Ag", "relative_intensity": null, "raman_active": true, "kinetic_energy": "O 100%", "motion": "stretches W–O antisymmetrically"}, {"frequency_cm-1": 603, "symmetry": "Bu (⊥ b)", "relative_intensity": 100, "raman_active": false, "kinetic_energy": "O 91%", "motion": "stretches W–O"}, {"frequency_cm-1": 621, "symmetry": "Au (∥ b)", "relative_intensity": 50, "raman_active": false, "kinetic_energy": "O 91%", "motion": "stretches W–O"}, {"frequency_cm-1": 677, "symmetry": "Bg", "relative_intensity": null, "raman_active": true, "kinetic_energy": "O 98%", "motion": "stretches W–O"}, {"frequency_cm-1": 681, "symmetry": "Ag", "relative_intensity": null, "raman_active": true, "kinetic_energy": "O 97%", "motion": "stretches W–O"}, {"frequency_cm-1": 734, "symmetry": "Bu (⊥ b)", "relative_intensity": 66, "raman_active": false, "kinetic_energy": "O 95%", "motion": "stretches W–O antisymmetrically"}, {"frequency_cm-1": 752, "symmetry": "Ag", "relative_intensity": null, "raman_active": true, "kinetic_energy": "O 94%", "motion": "stretches W–O antisymmetrically"}, {"frequency_cm-1": 763, "symmetry": "Ag", "relative_intensity": null, "raman_active": true, "kinetic_energy": "O 94%", "motion": "stretches W–O antisymmetrically"}, {"frequency_cm-1": 768, "symmetry": "Au (∥ b)", "relative_intensity": 37, "raman_active": false, "kinetic_energy": "O 93%", "motion": "stretches W–O antisymmetrically"}, {"frequency_cm-1": 772, "symmetry": "Bg", "relative_intensity": null, "raman_active": true, "kinetic_energy": "O 92%", "motion": "stretches W–O antisymmetrically"}, {"frequency_cm-1": 772, "symmetry": "Bu (⊥ b)", "relative_intensity": 77, "raman_active": false, "kinetic_energy": "O 91%", "motion": "stretches W–O antisymmetrically"}, {"frequency_cm-1": 809, "symmetry": "Bg", "relative_intensity": null, "raman_active": true, "kinetic_energy": "O 91%", "motion": "stretches W–O antisymmetrically"}, {"frequency_cm-1": 835, "symmetry": "Au (∥ b)", "relative_intensity": 18, "raman_active": false, "kinetic_energy": "O 92%", "motion": "stretches W–O antisymmetrically"}, {"frequency_cm-1": 882, "symmetry": "Bu (⊥ b)", "relative_intensity": 29, "raman_active": false, "kinetic_energy": "O 99%", "motion": "stretches W–O"}, {"frequency_cm-1": 911, "symmetry": "Ag", "relative_intensity": null, "raman_active": true, "kinetic_energy": "O 97%", "motion": "stretches W–O"}, {"frequency_cm-1": 927, "symmetry": "Au (∥ b)", "relative_intensity": 8, "raman_active": false, "kinetic_energy": "O 98%", "motion": "stretches W–O"}, {"frequency_cm-1": 940, "symmetry": "Bg", "relative_intensity": null, "raman_active": true, "kinetic_energy": "O 97%", "motion": "stretches W–O symmetrically"}]}, "ground_state": {"method": "r²SCAN", "program": "dft", "energy_above_hull_meV_per_atom": 0, "magnetic_order": "none"}, "notes_on_the_results": {"notes": ["The Born charges, as means over directions and each element's atoms, are 1.25 for K, 4.67 for Y, 5.68 for W and −2.16 for O. A line's dipole needn't follow from the mean Born charges, since their principal values run from −4.36 to −0.91 for O.", "The remaining notes are on the crystal's structure and ground state.", "Learned potentials relaxed some other structures of this formula and put them higher, and DFT didn't calculate them, so one may still be lower."]}, "run_times": {"this_property": ["r²SCAN DFPT Γ-point phonons, permittivity and Born charges with their ground state (24 atoms, 3×3×3 k-mesh, further k-points of its own for the field's response): 42 s on 16 vCPUs (AMD EPYC)."]}}